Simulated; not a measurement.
{"formula": "Bi2GeO5", "space_group": "Cmc2_1", "property": "Seebeck coefficient against doping and temperature", "of": {"carriers": "holes"}, "method": {"name": "Boltzmann equation at a constant relaxation time, on HSE06's bands with spin–orbit coupling, as our own script fitted them to its levels and r²SCAN's", "program": "The DFT code and BoltzTraP2 26.3.1", "known_error": "In our only tests with gaps over 1 eV in r²SCAN, on three oxides and TiCoSb, whose gaps reach 2.2 eV, it fell short of all 14 measured coefficients, typically by a third."}, "notes": ["BoltzTraP2 interpolated the bands from 191 k-points that symmetry leaves distinct, and misses further points near the edges by about 1 meV.", "Each mass is that of one parabolic band with as many holes and the same conductivity or Seebeck coefficient.", "The values without an axis are for grains of all orientations side by side.", "While one sign of carrier conducts, the coefficient depends on how the relaxation time changes with energy, and not on its length. The second set of values has scattering in proportion to the density of states, which in doped crystals missed measurements by more, nearly always falling short, and sometimes had the wrong sign.", "Doping only moves the Fermi level in the static crystal's bands, which is crude at 10²¹ per cm³. Phonon drag and polarons are left out, and whether the crystal can be so doped or so heated isn't calculated.", "The remaining notes are on the crystal's structure and ground state.", "With spin–orbit coupling a gap in r²SCAN is usually too narrow, so it needn't be nearer the real one than the gap without."], "caution": "Some of these results are doubtful; see the notes after them.", "values": {"net_doping_per_cm3": [1e+18, 1e+19, 1e+20, 1e+21], "seebeck_coefficient_microvolt_per_K": {"300 K": [633, 436, 245, 104], "600 K": [752, 554, 358, 180], "900 K": [807, 609, 411, 220]}, "seebeck_coefficient_with_scattering_by_density_of_states_microvolt_per_K": {"300 K": [558, 361, 170, 20], "600 K": [667, 469, 274, 102], "900 K": [738, 540, 343, 160]}, "seebeck_coefficient_by_axis_microvolt_per_K": {"a": {"300 K": [626, 428, 237, 86], "600 K": [727, 529, 333, 150], "900 K": [776, 577, 379, 186]}, "b": {"300 K": [648, 450, 260, 137], "600 K": [814, 617, 422, 248], "900 K": [871, 673, 475, 281]}, "c": {"300 K": [669, 472, 287, 161], "600 K": [802, 604, 407, 219], "900 K": [841, 643, 445, 248]}}, "conductivity_over_relaxation_time_1e18_per_ohm_m_s": {"300 K": [0.013, 0.13, 1.2, 8.6], "600 K": [0.0082, 0.082, 0.81, 6.8], "900 K": [0.0062, 0.062, 0.62, 5.6]}, "conductivity_over_relaxation_time_by_axis_1e18_per_ohm_m_s": {"a": {"300 K": [0.031, 0.3, 2.9, 19], "600 K": [0.017, 0.17, 1.7, 13], "900 K": [0.011, 0.11, 1.1, 9.6]}, "b": {"300 K": [0.004, 0.04, 0.39, 3.0], "600 K": [0.0035, 0.035, 0.35, 3.4], "900 K": [0.0036, 0.036, 0.36, 3.7]}, "c": {"300 K": [0.0042, 0.042, 0.41, 4.1], "600 K": [0.004, 0.04, 0.4, 4.0], "900 K": [0.0037, 0.037, 0.37, 3.6]}}, "fermi_level_below_the_valence_band_top_eV": {"300 K": [-0.13, -0.07, 0.0, 0.09], "600 K": [-0.33, -0.21, -0.09, 0.05], "900 K": [-0.56, -0.38, -0.2, -0.01]}, "conductivity_mass_in_electron_masses": {"300 K": [2.2, 2.2, 2.3, 3.3], "600 K": [3.4, 3.4, 3.5, 4.1], "900 K": [4.5, 4.5, 4.6, 5.0]}, "seebeck_mass_in_electron_masses": {"300 K": [3.0, 3.0, 3.0, 3.8], "600 K": [3.7, 3.7, 3.7, 4.0], "900 K": [3.8, 3.8, 3.8, 3.8]}, "highest_power_factor_over_relaxation_time_1e10_W_per_m_K2_s": {"300 K": 9.4, "600 K": 22, "900 K": 27}, "doping_at_that_power_factor_per_cm3": {"300 K": 5e+20, "600 K": 1e+21, "900 K": 1e+21}, "seebeck_coefficient_at_that_power_factor_microvolt_per_K": {"300 K": 133, "600 K": 180, "900 K": 220}, "gap_of_these_bands_eV": 3.48}, "structure": {"cell": {"a": 15.722, "b": 5.52, "c": 5.402}, "sites": [["Bi", "8b", 0.1684, 0.2194, 0], ["Ge", "4a", 0, 0.3138, 0.4577], ["O", "4a", 0, 0.4164, 0.7717], ["O", "8b", 0.0959, 0.1682, 0.4064], ["O", "8b", 0.2481, 0.0147, 0.7235]], "relaxed_in": "r²SCAN", "starting_structure": "a calculated one from the Materials Project"}, "ground_state": {"method": "r²SCAN", "program": "dft", "energy_above_hull_meV_per_atom": 8, "magnetic_order": "none"}, "notes_on_the_results": {"notes": ["The bands are r²SCAN's, corrected by a fit to HSE06's own levels at 38 k-points. Near the edges the fit misses a point that is left out of it by about 5 meV, on average.", "The bands have a gap of 3.48 eV, against a gap of 2.74 eV in r²SCAN with spin–orbit coupling.", "Within 0.3 eV of their top, the valence bands have maxima at Γ (one valley), at the zone-boundary point k = (0.5, 0.5, 0) (one valley, with one spin, 0.19 eV lower), at the zone-boundary point k = (0.5, 0.5, 0) (one valley, with one spin, 0.20 eV lower) and at the zone-boundary point k = (0, 0, 0.5) (one valley, 0.23 eV lower). Here k is in the reciprocal axes of the conventional cell. Valleys with a barrier of under 15 meV between them count as one. Where the coupling parts the spins, a valley that is named for a point may lie beside it.", "The highest power factor is sought among the dopings of 10¹⁷ to 10²¹ per cm³ that give the coefficient the carriers' own sign, and leave the Fermi level within 0.5 eV of the gap. At 600 and 900 K it is still rising at one of those limits.", "The remaining notes are on the crystal's structure and ground state.", "Learned potentials relaxed some other structures of this formula and put them higher, and DFT didn't calculate them, so one may still be lower.", "Without spin–orbit coupling, a wide gap in r²SCAN of an oxide of Bi is typically within about 10% of the measured edge of absorption."]}, "run_times": {"this_property": ["r²SCAN+SOC single point with band energies, 5 runs (16 atoms, 36 k-points): from 58 s (bands at 8 k-points) to 2.1 min (bands at 93 k-points) on 16 vCPUs, summing to 7.8 min.", "Gaussian-process model of a hybrid's correction to the bands, 3 runs: 2 to 3 s each on 4 vCPUs (AMD EPYC), summing to 7 s.", "HSE06+SOC single point with band energies, 3 runs (16 atoms, 3×3×3 k-mesh, light settings): from 7.5 min (bands at 9 k-points) to 16 min (bands at 12 k-points) on 32 vCPUs, summing to 33 min.", "BoltzTraP2, band interpolation and Boltzmann transport (16 atoms, 16 bands, 191 irreducible k-points): 8 s on 4 vCPUs (AMD EPYC).", "BoltzTraP2, band interpolation and search for valleys (16 atoms, 16 bands, 191 irreducible k-points): 4 s on 4 vCPUs (AMD EPYC).", "Together these used 20 vCPU-hours."]}}